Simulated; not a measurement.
{"formula": "CaAg2In", "space_group": "P6_3/mmc", "property": "optical response and colour of a metal", "method": {"name": "r²SCAN", "program": "dft", "known_error": "In our tests on 21 metals, its reflectance near 633 nm missed the measured one by 4 percentage points in the median, but by 19 to 28 in copper, TiN and AuAl₂, and in an earlier test by 38 in VN."}, "notes": ["The spectrum is that of independent particles, without local fields or spin–orbit coupling. The free electrons' damping isn't calculated, but taken as 0.1 eV. The transitions between bands are smeared by 0.1 eV, and their lifetimes, which would smooth peaks and dips, are left out.", "A reflectance is a flat surface's at normal incidence, and the colour is that of its mirror reflection in daylight. They and ε are means over polarisations. The film is free-standing and has that mean ε, and the sunlight is AM1.5G. The sphere is far smaller than the wavelength, and a value for a range is a mean over photon energy. The dip is the lowest clear local minimum from 390 to 750 nm, and its place is only rough.", "r²SCAN puts the filled d bands of Ag too high, so any transitions from them begin too low, in a true metal by some tenths of an eV.", "The lowest plasmon is taken as the first energy at which ε₁ rises through zero with an ε₂ under 2, or under 5 if that zero is sharp. The strongest peak of energy loss can lie far higher. Over 8 eV ε₁ often grazes zero, so the plasmon can be many eV wide, and another zero could have counted. Its energy hasn't been tested against measurement."], "structure": {"cell": {"a": 4.795, "c": 9.124}, "sites": [["Ca", "2c", "1/3", "2/3", 0.25], ["Ag", "4f", "1/3", "2/3", 0.5868], ["In", "2a", 0, 0, 0]], "relaxed_in": "r²SCAN", "starting_structure": "a calculated one from the Alexandria database"}, "values": {"unscreened_plasma_energy_of_free_electrons_eV": 5.64, "least_unscreened_plasma_energy_over_polarisations_eV": 4.83, "polarisation_of_plasmon_and_onset": "across c", "lowest_plasmon_eV": 10.5, "interband_onset_eV": null, "reflectance_percent": {"450 nm": 50, "550 nm": 55, "633 nm": 76, "650 nm": 77}, "permittivity_at_633_nm": {"ε1": -8.7, "ε2": 5.6}, "dip_in_reflectance": {"wavelength_nm": 520, "reflectance_percent": 42}, "interband_ε2": {"0.5 eV": 79, "0.75 eV": 61, "1 eV": 27, "1.25 eV": 14, "1.5 eV": 8.6, "2 eV": 5.2, "3 eV": 7.6, "5 eV": 4.7}, "plasmonic_quality_−ε1/ε2_at_633_nm": 1.5, "colour_CIELAB": {"L*": 81, "a*": 16, "b*": 9, "C*": 18}, "sunlight_absorbed_by_an_opaque_piece_percent": 28, "daylight_through_a_10_nm_film_percent": 51, "width_of_hyperbolic_range_eV": 0.0, "absorption_of_a_small_sphere_in_water_um2_per_um3": {"400 to 700 nm": 33, "700 to 1350 nm": 3.6}, "mean_interband_ε2_from_800_to_2500_nm": 37}, "ground_state": {"method": "r²SCAN", "program": "dft", "energy_above_hull_meV_per_atom": 17, "magnetic_order": "none"}, "notes_on_the_results": {"notes": ["The free electrons' plasma energy is 5.64 eV (6.0 across c and 4.8 along c). The plasmon is given for light polarised across c, where the crystal conducts best. That polarisation's ε₁ first rises through zero at 2.39 eV, but with an ε₂ of 5.4 that is too damped to count as a plasmon. The lowest zero that is sharp, or has little loss, is the plasmon at 10.50 eV.", "Up to 8 eV, the mean ε₂ of the transitions between bands has a local peak of 8.3 at 2.7 eV. For light polarised across c, the ε₂ of the transitions between bands is already over 1 at 0.3 eV, the lowest energy that is looked at, so no onset is given. A clear window, in which it stays under 1 just above the plasmon, is looked for only where the plasmon lies under 5 eV.", "At 633 nm, by axis, ε is −11 + 2.9i across c and −4.8 + 11i along c. Depending on the polarisation, it reflects 87% across c and 55% along c, a contrast of 32 points.", "Between 0.5 and 5 eV, a small sphere of it in water absorbs with its most prominent peak at 2.22 eV, where its cross-section for each volume is 59 μm² per μm³ and ε is −3.9 + 3.0i for the polarisation that absorbs most. By 5 eV that cross-section has risen further, to 92. The sphere's plasmon needs ε₁ near −3.5 and a small ε₂.", "From 6.10 eV to 6.71 eV, ε₁ is negative for one polarisation and positive for another, and that is the widest of several such stretches. But to count as hyperbolic it has to be larger in size than ε₂ in both, and no such range is 0.05 eV wide. Within that stretch it comes nearest at 6.36 eV, where ε is −1.7 + 2.5i across c and 0.48 + 3.1i along c."]}, "run_times": {"this_property": ["r²SCAN single point with independent-particle optics (8 atoms, 405 k-points, 125 bands, k·p interpolation between the k-points): 64 s on 4 vCPUs (AMD EPYC)."]}}